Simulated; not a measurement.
{"formula": "C3H4KN7O", "space_group": "P2_1", "property": "Seebeck coefficient against doping and temperature", "of": {"carriers": "holes"}, "method": {"name": "Boltzmann equation at a constant relaxation time, on r²SCAN's bands with spin–orbit coupling and without rVV10", "program": "The DFT code and BoltzTraP2 26.3.1", "known_error": "In our only tests with gaps over 1 eV in r²SCAN, on three oxides and TiCoSb, whose gaps reach 2.2 eV, it fell short of all 14 measured coefficients, typically by a third. Our checks add no k-points between the lines that a note describes, so a value can occasionally be off by several times what they show, above all where many bands cross near an edge, as in a supercell."}, "notes": ["Each mass is that of one parabolic band with as many holes and the same conductivity or Seebeck coefficient.", "While one sign of carrier conducts, the coefficient depends on how the relaxation time changes with energy, and not on its length. The second set of values has scattering in proportion to the density of states, which in doped crystals missed measurements by more, nearly always falling short, and sometimes had the wrong sign.", "Doping only moves the Fermi level in the static crystal's bands, which is crude at 10²¹ per cm³. Phonon drag and polarons are left out, and whether the crystal can be so doped or so heated isn't calculated.", "The remaining notes are on the crystal's structure and ground state.", "The gap in r²SCAN+rVV10 is typically 20 to 30% too narrow, by our tests."], "caution": "Some of these results are doubtful; see the notes after them.", "values": {"net_doping_per_cm3": [1e+18, 1e+19, 1e+20, 1e+21], "seebeck_coefficient_microvolt_per_K": {"300 K": [726, 527, 329, 134], "600 K": [777, 579, 380, 181], "900 K": [798, 600, 401, 200]}, "seebeck_coefficient_with_scattering_by_density_of_states_microvolt_per_K": {"300 K": [708, 510, 313, 126], "600 K": [785, 587, 389, 196], "900 K": [813, 614, 416, 217]}, "seebeck_coefficient_by_axis_microvolt_per_K": {"best conducting": {"300 K": [716, 518, 320, 135], "600 K": [794, 596, 398, 203], "900 K": [818, 619, 420, 219]}, "second": {"300 K": [744, 545, 346, 134], "600 K": [752, 553, 353, 141], "900 K": [760, 561, 362, 155]}, "third": {"300 K": [null, null, null, null], "600 K": [null, null, null, null], "900 K": [null, null, null, null]}}, "conductivity_over_relaxation_time_1e18_per_ohm_m_s": {"300 K": [0.004, 0.04, 0.4, 3.6], "600 K": [0.0031, 0.031, 0.31, 2.9], "900 K": [0.0026, 0.026, 0.26, 2.5]}, "conductivity_over_relaxation_time_by_axis_1e18_per_ohm_m_s": {"best conducting": {"300 K": [0.0072, 0.072, 0.71, 6.3], "600 K": [0.0057, 0.057, 0.57, 5.6], "900 K": [0.0053, 0.053, 0.53, 5.2]}, "second": {"300 K": [0.0046, 0.045, 0.45, 4.2], "600 K": [0.0035, 0.035, 0.35, 3.0], "900 K": [0.0025, 0.025, 0.25, 2.1]}, "third": {"300 K": [null, null, null, null], "600 K": [null, null, null, null], "900 K": [null, null, null, null]}}, "fermi_level_below_the_valence_band_top_eV": {"300 K": [-0.16, -0.11, -0.04, 0.03], "600 K": [-0.38, -0.26, -0.14, 0.0], "900 K": [-0.6, -0.42, -0.24, -0.04]}, "conductivity_mass_in_electron_masses": {"300 K": [7.0, 7.0, 7.1, 7.9], "600 K": [9.0, 9.0, 9.1, 9.8], "900 K": [11, 11, 11, 11]}, "seebeck_mass_in_electron_masses": {"300 K": [6.0, 6.0, 6.0, 5.2], "600 K": [4.5, 4.5, 4.5, 4.1], "900 K": [3.5, 3.5, 3.5, 3.2]}, "highest_power_factor_over_relaxation_time_1e10_W_per_m_K2_s": {"300 K": 7.0, "600 K": 9.4, "900 K": 9.8}, "doping_at_that_power_factor_per_cm3": {"300 K": 6e+20, "600 K": 9e+20, "900 K": 1e+21}, "seebeck_coefficient_at_that_power_factor_microvolt_per_K": {"300 K": 179, "600 K": 191, "900 K": 200}, "gap_of_these_bands_eV": 4.35}, "structure": {"cell": {"a": 3.61, "b": 12.369, "c": 7.589, "beta": 94.21}, "sites": [["K", "2a", 0.0134, 0, 0.165], ["C", "2a", 0.2068, 0.7942, 0.8429], ["C", "2a", 0.3597, 0.142, 0.8106], ["C", "2a", 0.3934, 0.7506, 0.0027], ["O", "2a", 0.4762, 0.5459, 0.5735], ["N", "2a", 0.038, 0.3092, 0.4167], ["N", "2a", 0.0788, 0.4017, 0.3354], ["N", "2a", 0.0725, 0.895, 0.8292], ["N", "2a", 0.1398, 0.739, 0.6923], ["N", "2a", 0.3669, 0.2399, 0.738], ["N", "2a", 0.4906, 0.6449, 0.024], ["N", "2a", 0.4778, 0.8116, 0.1445], ["H", "2a", 0.2544, 0.2661, 0.6133], ["H", "2a", 0.2491, 0.0714, 0.7418], ["H", "2a", 0.3308, 0.5062, 0.4805], ["H", "2a", 0.3495, 0.6145, 0.5917]], "relaxed_in": "r²SCAN+rVV10", "starting_structure": "a measured one from the Crystallography Open Database"}, "ground_state": {"method": "r²SCAN+rVV10", "program": "dft", "energy_above_hull_meV_per_atom": 187, "magnetic_order": "none"}, "notes_on_the_results": {"notes": ["The holes are so heavy that they may hop rather than move in bands, which the calculation assumes.", "The bands have a gap of 4.35 eV, against a gap of 4.35 eV without spin–orbit coupling.", "The sums count the calculated bands' states within 1.2 eV of the band edges, with BoltzTraP2's limit on the Fermi function's argument (fd._FD_XMAX) set to 60. For the second set, our script finds the mean squared velocity at each energy in bins of 0.005 meV, on up to eight randomly shifted k-meshes.", "BoltzTraP2 interpolated the bands from 161 k-points that symmetry leaves distinct, and misses further points near the edges by about 1 meV. The crystal's lattice planes lie up to 12.4 Å apart, so each k-point near a band edge was put on a line of 12 across the zone, at right angles to those planes. As a check, the sums were repeated with lines of half as many, and with a Fourier series that is smoother from one line to the next, each time with other random shifts. That changes the given tables of Seebeck coefficients and conductivities by 1% or less, with a coefficient's size taken as at least 86 μV/K and at most 500. Any that it changes by over 5%, or doesn't give, is null, as is an axis's coefficient wherever its conductivity is. So is any mass or power factor that rests on one, or itself changes by over 10%, or whose best doping isn't settled.", "The values without an axis are for grains of all orientations side by side. In so low a symmetry the axes are the conductivity's principal ones, which are found anew at each doping and temperature. It can conduct under 5% as well along the third as it does at best, so the coefficient there is of little use.", "The highest power factor is sought among the dopings of 10¹⁷ to 10²¹ per cm³ that give the coefficient the carriers' own sign, and leave the Fermi level within 0.5 eV of the gap. At 900 K it is still rising at one of those limits."]}, "run_times": {"this_property": ["r²SCAN single point (32 atoms, 30 k-points): 23 s on 4 vCPUs (AMD EPYC).", "r²SCAN single point (32 atoms, 135 k-points): 18 s on 16 vCPUs (AMD EPYC).", "r²SCAN single point with band energies, 3 runs (32 atoms, 30 k-points): from 11 s (bands at 21 k-points) to 26 s (bands at 100 k-points) on 16 vCPUs (AMD EPYC), summing to 50 s.", "r²SCAN+SOC single point with band energies, 2 runs (32 atoms, 30 k-points): 52 s (bands at 36 k-points) and 72 s (bands at 46 k-points) on 16 vCPUs (Intel Xeon).", "r²SCAN+SOC single point with band energies (32 atoms, 30 k-points, bands at 121 k-points): 2.9 min on 16 vCPUs (Intel Xeon).", "BoltzTraP2, band interpolation and Boltzmann transport, 3 runs (32 atoms, 28 bands): from 18 s (92 irreducible k-points) to 22 s (161 irreducible k-points) on 4 vCPUs (AMD EPYC), summing to 60 s.", "Together these used 1.7 vCPU-hours."]}}